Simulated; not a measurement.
{"formula": "Cu5AgAl2", "space_group": "Pbam", "property": "plasma frequency and Fermi velocity", "method": {"name": "r²SCAN", "program": "The DFT code and BoltzTraP2 26.3.1", "known_error": "In our tests on 28 metals, its plasma frequencies missed the measured ones by 13% in the median and were mostly too high, most of all in the magnets Fe and FeSn, at 1.7 and 2.6 times the measured."}, "notes": ["BoltzTraP2 interpolated the bands from 8638 irreducible k-points. The sums over the Fermi surface are at 300 K, without spin–orbit coupling. The plasma frequency is Drude's, unscreened. All electrons are taken to have one mean free path λ, which isn't calculated. Correlations that make electrons heavier are left out."], "values": {"plasma_frequency_eV": 8.28, "rms_fermi_velocity_1e5_m_per_s": 10.9, "resistivity_times_mean_free_path_1e-16_ohm_m2": 8.0, "lowest_plasma_frequency_eV": 8.12, "highest_plasma_frequency_eV": 8.37, "resistivity_times_mean_free_path_along_best_axis_1e-16_ohm_m2": 7.78, "resistivity_times_mean_free_path_along_worst_axis_1e-16_ohm_m2": 8.37}, "structure": {"cell": {"a": 5.284, "b": 10.552, "c": 3.689}, "sites": [["Cu", "2a", 0, 0, 0], ["Cu", "4g", 0.0079, 0.2453, 0], ["Cu", "4h", 0.247, 0.1293, 0.5], ["Ag", "2c", 0, 0.5, 0], ["Al", "4h", 0.2366, 0.8699, 0.5]], "relaxed_in": "r²SCAN", "starting_structure": "a calculated one from the Alexandria database"}, "ground_state": {"method": "r²SCAN", "program": "dft", "energy_above_hull_meV_per_atom": 70, "magnetic_order": "none"}, "notes_on_the_results": {"notes": ["The plasma frequency is 8.37 eV along c, 8.35 along a and 8.12 along b, with a root mean square of 8.28. On their own k-mesh, these sums have 0.29 states per eV and atom at the Fermi level.", "The resistivity times λ is 7.78 × 10⁻¹⁶ Ω m² along a, 7.87 along c and 8.37 along b, with a harmonic mean of 8.00."]}, "run_times": {"this_property": ["r²SCAN single point with band energies, 29 runs (16 atoms, 216 k-points): from 14 s (bands at 80 k-points) to 68 s (bands at 617 k-points) on 16 vCPUs, summing to 20 min.", "BoltzTraP2, band interpolation and Boltzmann transport, 5 runs (16 atoms, 8 bands): from 17 s (183 irreducible k-points) to 66 s (3,133 irreducible k-points) on 4 vCPUs (AMD EPYC), summing to 2.4 min.", "BoltzTraP2, band interpolation and Boltzmann transport (16 atoms, 8 bands, 8,638 irreducible k-points): 4.2 min on 32 vCPUs (AMD EPYC).", "Together these used 7.7 vCPU-hours."]}}